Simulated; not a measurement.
{"formula": "MgHf2O5", "space_group": "Cmcm", "property": "shifts of the vibrations at Γ with pressure", "method": {"name": "harmonic modes at Γ, from force constants by perturbation theory in r²SCAN, in cells with 2% less and more volume, with the shape and atoms relaxed", "program": "The DFT code, with our own scripts for the modes and their slopes", "known_error": "In our tests on 14 insulators without moments, half of 62 measured slopes, all under 10 cm⁻¹ per GPa, were met within 0.4, and nine in ten within 1.1."}, "notes": ["A Grüneisen parameter is −d ln ν/d ln V, and a slope is that times the frequency over the bulk modulus, both at zero pressure and 0 K.", "In our tests, two codes' Grüneisen parameters differed by up to 0.15 for lines above 170 cm⁻¹, and mostly by up to 0.4 for those from 90 to 150, and none under 90 was compared. For a line near 90 cm⁻¹ that pressure softens fast, they were −5.9 and −4.4.", "Polar modes are taken at their transverse frequencies.", "The values leave out spin–orbit coupling.", "The remaining notes are on the crystal's structure and ground state.", "The gap in r²SCAN is typically 20 to 30% too narrow, by our tests."], "structure": {"cell": {"a": 3.953, "b": 10.297, "c": 10.407}, "sites": [["Mg", "4c", 0, 0.1854, 0.25], ["Hf", "8f", 0, 0.1369, 0.5684], ["O", "4c", 0, 0.7717, 0.25], ["O", "8f", 0, 0.0491, 0.1136], ["O", "8f", 0, 0.3063, 0.0672]], "relaxed_in": "r²SCAN", "starting_structure": "a guess, made by putting other elements into another crystal's structure, and relaxing or resizing it with learned potentials"}, "values": {"highest_mode_slope_cm-1_per_GPa": 5.0, "highest_mode_gruneisen_parameter": 1.07, "least_gruneisen_parameter_of_modes_from_50_cm-1": -3.5, "modes": [{"frequency_cm-1": 66, "symmetry": "B1u", "allowed_in": "infrared", "gruneisen_parameter": 1.7, "slope_cm-1_per_GPa": 0.7, "kinetic_energy_and_motion": "Hf 85%"}, {"frequency_cm-1": 75, "symmetry": "Au", "allowed_in": "neither Raman nor infrared", "gruneisen_parameter": 0.4, "slope_cm-1_per_GPa": 0.2, "kinetic_energy_and_motion": "Hf 89%"}, {"frequency_cm-1": 115, "symmetry": "B1g", "allowed_in": "Raman", "gruneisen_parameter": 0.6, "slope_cm-1_per_GPa": 0.4, "kinetic_energy_and_motion": "Hf 86%"}, {"frequency_cm-1": 128, "symmetry": "B2g", "allowed_in": "Raman", "gruneisen_parameter": 0.7, "slope_cm-1_per_GPa": 0.5, "kinetic_energy_and_motion": "Hf 97%"}, {"frequency_cm-1": 130, "symmetry": "B3g", "allowed_in": "Raman", "gruneisen_parameter": 0.9, "slope_cm-1_per_GPa": 0.8, "kinetic_energy_and_motion": "Hf 95%"}, {"frequency_cm-1": 131, "symmetry": "B2u", "allowed_in": "infrared", "gruneisen_parameter": 1.3, "slope_cm-1_per_GPa": 1.1, "kinetic_energy_and_motion": "Hf 83%, O 17%"}, {"frequency_cm-1": 150, "symmetry": "B2g", "allowed_in": "Raman", "gruneisen_parameter": -3.5, "slope_cm-1_per_GPa": -3.3, "kinetic_energy_and_motion": "O 99%"}, {"frequency_cm-1": 163, "symmetry": "Ag", "allowed_in": "Raman", "gruneisen_parameter": 0.9, "slope_cm-1_per_GPa": 1.0, "kinetic_energy_and_motion": "Hf 74%"}, {"frequency_cm-1": 167, "symmetry": "B1g", "allowed_in": "Raman", "gruneisen_parameter": -0.1, "slope_cm-1_per_GPa": -0.1, "kinetic_energy_and_motion": "O 80%"}, {"frequency_cm-1": 171, "symmetry": "Ag", "allowed_in": "Raman", "gruneisen_parameter": 0.97, "slope_cm-1_per_GPa": 1.0, "kinetic_energy_and_motion": "Hf 92%"}, {"frequency_cm-1": 202, "symmetry": "B3g", "allowed_in": "Raman", "gruneisen_parameter": 1.1, "slope_cm-1_per_GPa": 1.4, "kinetic_energy_and_motion": "Hf 86%"}, {"frequency_cm-1": 212, "symmetry": "B3u", "allowed_in": "infrared", "gruneisen_parameter": 1.8, "slope_cm-1_per_GPa": 2.4, "kinetic_energy_and_motion": "Mg 69%, O 18%"}, {"frequency_cm-1": 233, "symmetry": "B1g", "allowed_in": "Raman", "gruneisen_parameter": 0.99, "slope_cm-1_per_GPa": 1.4, "kinetic_energy_and_motion": "Mg 75%, O 21%"}, {"frequency_cm-1": 239, "symmetry": "Au", "allowed_in": "neither Raman nor infrared", "gruneisen_parameter": -1.34, "slope_cm-1_per_GPa": -2.0, "kinetic_energy_and_motion": "O 94%"}, {"frequency_cm-1": 266, "symmetry": "B1u", "allowed_in": "infrared", "gruneisen_parameter": 2.1, "slope_cm-1_per_GPa": 3.5, "kinetic_energy_and_motion": "O 76%, Mg 18%; stretches Mg–O"}, {"frequency_cm-1": 267, "symmetry": "B3u", "allowed_in": "infrared", "gruneisen_parameter": -0.44, "slope_cm-1_per_GPa": -0.7, "kinetic_energy_and_motion": "O 77%, Mg 21%"}, {"frequency_cm-1": 295, "symmetry": "B2u", "allowed_in": "infrared", "gruneisen_parameter": 2.09, "slope_cm-1_per_GPa": 3.9, "kinetic_energy_and_motion": "Mg 52%, O 36%"}, {"frequency_cm-1": 301, "symmetry": "Ag", "allowed_in": "Raman", "gruneisen_parameter": 2.37, "slope_cm-1_per_GPa": 4.5, "kinetic_energy_and_motion": "O 63%, Mg 34%; stretches Mg–O"}, {"frequency_cm-1": 312, "symmetry": "B3g", "allowed_in": "Raman", "gruneisen_parameter": 0.89, "slope_cm-1_per_GPa": 1.7, "kinetic_energy_and_motion": "O 66%, Mg 30%"}, {"frequency_cm-1": 314, "symmetry": "B1u", "allowed_in": "infrared", "gruneisen_parameter": 1.37, "slope_cm-1_per_GPa": 2.7, "kinetic_energy_and_motion": "O 74%; stretches Hf–O"}, {"frequency_cm-1": 341, "symmetry": "B2u", "allowed_in": "infrared", "gruneisen_parameter": 1.31, "slope_cm-1_per_GPa": 2.8, "kinetic_energy_and_motion": "O 95%; stretches Hf–O"}, {"frequency_cm-1": 344, "symmetry": "B3g", "allowed_in": "Raman", "gruneisen_parameter": 2.09, "slope_cm-1_per_GPa": 4.5, "kinetic_energy_and_motion": "Mg 57%, O 36%; stretches Mg–O"}, {"frequency_cm-1": 347, "symmetry": "B1u", "allowed_in": "infrared", "gruneisen_parameter": 1.35, "slope_cm-1_per_GPa": 2.9, "kinetic_energy_and_motion": "Mg 47%, O 38%"}, {"frequency_cm-1": 348, "symmetry": "B3u", "allowed_in": "infrared", "gruneisen_parameter": 3.28, "slope_cm-1_per_GPa": 7.2, "kinetic_energy_and_motion": "O 91%; stretches Mg–O"}, {"frequency_cm-1": 362, "symmetry": "B1g", "allowed_in": "Raman", "gruneisen_parameter": 2.96, "slope_cm-1_per_GPa": 6.7, "kinetic_energy_and_motion": "O 94%; stretches Mg–O"}, {"frequency_cm-1": 362, "symmetry": "Ag", "allowed_in": "Raman", "gruneisen_parameter": 1.29, "slope_cm-1_per_GPa": 2.9, "kinetic_energy_and_motion": "O 91%"}, {"frequency_cm-1": 372, "symmetry": "Ag", "allowed_in": "Raman", "gruneisen_parameter": 1.08, "slope_cm-1_per_GPa": 2.5, "kinetic_energy_and_motion": "Mg 44%, O 37%, Hf 19%"}, {"frequency_cm-1": 372, "symmetry": "B2u", "allowed_in": "infrared", "gruneisen_parameter": 1.24, "slope_cm-1_per_GPa": 2.9, "kinetic_energy_and_motion": "O 61%, Mg 39%"}, {"frequency_cm-1": 395, "symmetry": "B2u", "allowed_in": "infrared", "gruneisen_parameter": 1.19, "slope_cm-1_per_GPa": 2.9, "kinetic_energy_and_motion": "O 86%; stretches Mg–O"}, {"frequency_cm-1": 444, "symmetry": "B3g", "allowed_in": "Raman", "gruneisen_parameter": 0.84, "slope_cm-1_per_GPa": 2.3, "kinetic_energy_and_motion": "O 96%; stretches Hf–O"}, {"frequency_cm-1": 465, "symmetry": "Ag", "allowed_in": "Raman", "gruneisen_parameter": 0.79, "slope_cm-1_per_GPa": 2.3, "kinetic_energy_and_motion": "O 96%; stretches Hf–O"}, {"frequency_cm-1": 466, "symmetry": "B1u", "allowed_in": "infrared", "gruneisen_parameter": 1.38, "slope_cm-1_per_GPa": 4.0, "kinetic_energy_and_motion": "O 84%; stretches Hf–O"}, {"frequency_cm-1": 474, "symmetry": "B3g", "allowed_in": "Raman", "gruneisen_parameter": 0.88, "slope_cm-1_per_GPa": 2.6, "kinetic_energy_and_motion": "O 98%; stretches Hf–O"}, {"frequency_cm-1": 519, "symmetry": "Ag", "allowed_in": "Raman", "gruneisen_parameter": 1.13, "slope_cm-1_per_GPa": 3.7, "kinetic_energy_and_motion": "O 100%; stretches Hf–O"}, {"frequency_cm-1": 535, "symmetry": "Au", "allowed_in": "neither Raman nor infrared", "gruneisen_parameter": 2.29, "slope_cm-1_per_GPa": 7.7, "kinetic_energy_and_motion": "O 95%; stretches Hf–O"}, {"frequency_cm-1": 555, "symmetry": "B3u", "allowed_in": "infrared", "gruneisen_parameter": 2.11, "slope_cm-1_per_GPa": 7.4, "kinetic_energy_and_motion": "O 96%; stretches Hf–O"}, {"frequency_cm-1": 582, "symmetry": "B1u", "allowed_in": "infrared", "gruneisen_parameter": 1.25, "slope_cm-1_per_GPa": 4.6, "kinetic_energy_and_motion": "O 99%; stretches Hf–O"}, {"frequency_cm-1": 617, "symmetry": "B2u", "allowed_in": "infrared", "gruneisen_parameter": 0.93, "slope_cm-1_per_GPa": 3.6, "kinetic_energy_and_motion": "O 91%; stretches Hf–O"}, {"frequency_cm-1": 636, "symmetry": "B2g", "allowed_in": "Raman", "gruneisen_parameter": 1.55, "slope_cm-1_per_GPa": 6.2, "kinetic_energy_and_motion": "O 98%; stretches Hf–O"}, {"frequency_cm-1": 641, "symmetry": "B3g", "allowed_in": "Raman", "gruneisen_parameter": 1.09, "slope_cm-1_per_GPa": 4.4, "kinetic_energy_and_motion": "O 96%; stretches Hf–O"}, {"frequency_cm-1": 645, "symmetry": "B1g", "allowed_in": "Raman", "gruneisen_parameter": 1.53, "slope_cm-1_per_GPa": 6.2, "kinetic_energy_and_motion": "O 98%; stretches Hf–O"}, {"frequency_cm-1": 689, "symmetry": "B1u", "allowed_in": "infrared", "gruneisen_parameter": 1.12, "slope_cm-1_per_GPa": 4.8, "kinetic_energy_and_motion": "O 98%; stretches Hf–O"}, {"frequency_cm-1": 698, "symmetry": "B2u", "allowed_in": "infrared", "gruneisen_parameter": 1.28, "slope_cm-1_per_GPa": 5.6, "kinetic_energy_and_motion": "O 97%; stretches Hf–O"}, {"frequency_cm-1": 732, "symmetry": "Ag", "allowed_in": "Raman", "gruneisen_parameter": 1.23, "slope_cm-1_per_GPa": 5.7, "kinetic_energy_and_motion": "O 97%; stretches Hf–O and Mg–O"}, {"frequency_cm-1": 746, "symmetry": "B3g", "allowed_in": "Raman", "gruneisen_parameter": 1.07, "slope_cm-1_per_GPa": 5.0, "kinetic_energy_and_motion": "O 90%; stretches Hf–O and Mg–O"}], "bulk_modulus_GPa": 160, "percent_change_of_axes_for_1_percent_of_volume": {"a": 0.28, "b": 0.3, "c": 0.42}}, "ground_state": {"method": "r²SCAN", "program": "dft", "energy_above_hull_meV_per_atom": 42, "magnetic_order": "none"}, "notes_on_the_results": {"notes": ["A separate calculation of its harmonic spectrum, by frozen waves, found no imaginary mode at its own wavevectors."]}, "run_times": {"this_property": ["r²SCAN relaxation in a fixed cell, 6 runs (16 atoms, 180 k-points): from 11 s (3 steps) to 21 s (5 steps) on 16 vCPUs (AMD EPYC), summing to 87 s.", "r²SCAN DFPT Γ-point phonons with their ground state, 3 runs (16 atoms, 48 k-points): 27 to 28 s each on 16 vCPUs (AMD EPYC), summing to 82 s.", "Together these used 45 vCPU-minutes."]}}